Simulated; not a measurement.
{"series": "Responses to fields and strains: Al0.67Sc0.33N with 3n Be on cation sites and n anion vacancies, in a cell of 48 formula units, stress-free", "what_changes": "the number n", "about": "These values are gathered from the members' own records, and the series may have further members that aren't given here. A pair of members is compared in the methods that have both. The methods disagree on it if two put it in opposite orders, each by more than any stated margin, and it's otherwise too close to tell if one is within that margin. Signs are counted likewise. A percentage is null where the mean size is within the margin. Agreement between methods doesn't show that they're right.", "quantities": [{"quantity": "the wurtzite phase's static permittivity along c", "methods_and_checks": ["DFT, for one domain at 0 K, from structures that the learned potential PET-MAD proposed. Each functional has its own relaxations. Against measurements, the static permittivity of stress-free cells in r²SCAN+rVV10 had errors of −35 to +15% (9 values) in AlN and its alloys."], "members": [{"member": "n = 0 (Al32Sc16N48)", "r²SCAN+rVV10": 12.93, "r²SCAN": 12.89, "PBEsol": 13.91, "LDA": 13.76, "HSE06": 12.78}, {"member": "n = 1 (Al29Sc16Be3N47)", "r²SCAN+rVV10": 13.21, "r²SCAN": 13.13, "PBEsol": 14.51, "LDA": 14.36, "HSE06": 12.94}, {"member": "n = 2 (Al26Sc16Be6N46)", "r²SCAN+rVV10": 15.32, "r²SCAN": 15.33, "PBEsol": 16.61, "LDA": 16.43, "HSE06": 15.06}, {"member": "n = 3 (Al23Sc16Be9N45)", "r²SCAN+rVV10": 15.75, "r²SCAN": 15.75, "PBEsol": 17.16, "LDA": 16.94, "HSE06": 15.53}], "agreement": {"margin": 0.05, "all methods": {"on_each_member's_sign": {"agree": 4, "disagree": 0}, "on_each_pair's_order": {"agree": 6, "disagree": 0}}, "r²SCAN against r²SCAN+rVV10": {"on_each_member's_sign": {"agree": 4, "disagree": 0}, "on_each_pair's_order": {"agree": 6, "disagree": 0}, "mean_difference": -0.0275, "mean_absolute_difference_as_percent_of_the_mean_size": 0.2, "mean_absolute_difference_in_changes_between_members_as_percent_of_their_mean_size": 2.9}, "PBEsol against r²SCAN+rVV10": {"on_each_member's_sign": {"agree": 4, "disagree": 0}, "on_each_pair's_order": {"agree": 6, "disagree": 0}, "mean_difference": 1.24, "mean_absolute_difference_as_percent_of_the_mean_size": 8.7, "mean_absolute_difference_in_changes_between_members_as_percent_of_their_mean_size": 12.3}, "LDA against r²SCAN+rVV10": {"on_each_member's_sign": {"agree": 4, "disagree": 0}, "on_each_pair's_order": {"agree": 6, "disagree": 0}, "mean_difference": 1.07, "mean_absolute_difference_as_percent_of_the_mean_size": 7.5, "mean_absolute_difference_in_changes_between_members_as_percent_of_their_mean_size": 10.6}, "HSE06 against r²SCAN+rVV10": {"on_each_member's_sign": {"agree": 4, "disagree": 0}, "on_each_pair's_order": {"agree": 6, "disagree": 0}, "mean_difference": -0.225, "mean_absolute_difference_as_percent_of_the_mean_size": 1.6, "mean_absolute_difference_in_changes_between_members_as_percent_of_their_mean_size": 3.8}}}, {"quantity": "the wurtzite phase's e33, in C/m²", "methods_and_checks": ["DFT, for one domain at 0 K, from structures that the learned potential PET-MAD proposed. Each functional has its own relaxations. Against measurements, the constants e of stress-free cells in r²SCAN+rVV10 had errors of −13 to +24% (14 values) in AlN and its alloys."], "members": [{"member": "n = 0 (Al32Sc16N48)", "r²SCAN+rVV10": 2.52, "r²SCAN": 2.41, "PBEsol": 2.69, "LDA": 2.85, "HSE06": 2.53}, {"member": "n = 1 (Al29Sc16Be3N47)", "r²SCAN+rVV10": 2.56, "r²SCAN": 2.43, "PBEsol": 2.77, "LDA": 2.91, "HSE06": 2.52}, {"member": "n = 2 (Al26Sc16Be6N46)", "r²SCAN+rVV10": 2.8, "r²SCAN": 2.74, "PBEsol": 3.01, "LDA": 3.14, "HSE06": 2.83}, {"member": "n = 3 (Al23Sc16Be9N45)", "r²SCAN+rVV10": 2.71, "r²SCAN": 2.66, "PBEsol": 2.92, "LDA": 3.03, "HSE06": 2.72}], "agreement": {"margin": 0.015, "all methods": {"on_each_member's_sign": {"agree": 4, "disagree": 0}, "on_each_pair's_order": {"agree": 5, "disagree": 0, "too_close_to_tell": 1}}, "r²SCAN against r²SCAN+rVV10": {"on_each_member's_sign": {"agree": 4, "disagree": 0}, "on_each_pair's_order": {"agree": 6, "disagree": 0}, "mean_difference": -0.0875, "mean_absolute_difference_as_percent_of_the_mean_size": 3.3, "mean_absolute_difference_in_changes_between_members_as_percent_of_their_mean_size": 29.3}, "PBEsol against r²SCAN+rVV10": {"on_each_member's_sign": {"agree": 4, "disagree": 0}, "on_each_pair's_order": {"agree": 6, "disagree": 0}, "mean_difference": 0.2, "mean_absolute_difference_as_percent_of_the_mean_size": 7.6, "mean_absolute_difference_in_changes_between_members_as_percent_of_their_mean_size": 12.1}, "LDA against r²SCAN+rVV10": {"on_each_member's_sign": {"agree": 4, "disagree": 0}, "on_each_pair's_order": {"agree": 6, "disagree": 0}, "mean_difference": 0.335, "mean_absolute_difference_as_percent_of_the_mean_size": 12.7, "mean_absolute_difference_in_changes_between_members_as_percent_of_their_mean_size": 10.1}, "HSE06 against r²SCAN+rVV10": {"on_each_member's_sign": {"agree": 4, "disagree": 0}, "on_each_pair's_order": {"agree": 5, "disagree": 0, "too_close_to_tell": 1}, "mean_difference": 0.0025, "mean_absolute_difference_as_percent_of_the_mean_size": 0.8, "mean_absolute_difference_in_changes_between_members_as_percent_of_their_mean_size": 21.2}}}, {"quantity": "the wurtzite phase's d33 with its plane clamped, in pm/V", "methods_and_checks": ["DFT, for one domain at 0 K, from structures that the learned potential PET-MAD proposed. Each functional has its own relaxations. Against measurements, the constants d of stress-free cells in r²SCAN+rVV10 had errors of −22 to +28% (9 values) in AlN and its alloys."], "members": [{"member": "n = 0 (Al32Sc16N48)", "r²SCAN+rVV10": 12.06, "r²SCAN": 11.32, "PBEsol": 14.52, "LDA": 15.29, "HSE06": 12.17}, {"member": "n = 1 (Al29Sc16Be3N47)", "r²SCAN+rVV10": 13.05, "r²SCAN": 11.89, "PBEsol": 15.76, "LDA": 16.14, "HSE06": 12.57}, {"member": "n = 2 (Al26Sc16Be6N46)", "r²SCAN+rVV10": 15.76, "r²SCAN": 15.43, "PBEsol": 19.43, "LDA": 19.55, "HSE06": 16.28}, {"member": "n = 3 (Al23Sc16Be9N45)", "r²SCAN+rVV10": 15.79, "r²SCAN": 15.41, "PBEsol": 19.51, "LDA": 19.67, "HSE06": 15.92}], "agreement": {"margin": 0.05, "all methods": {"on_each_member's_sign": {"agree": 4, "disagree": 0}, "on_each_pair's_order": {"agree": 5, "disagree": 1}}, "r²SCAN against r²SCAN+rVV10": {"on_each_member's_sign": {"agree": 4, "disagree": 0}, "on_each_pair's_order": {"agree": 5, "disagree": 0, "too_close_to_tell": 1}, "mean_difference": -0.652, "mean_absolute_difference_as_percent_of_the_mean_size": 4.6, "mean_absolute_difference_in_changes_between_members_as_percent_of_their_mean_size": 20.5}, "PBEsol against r²SCAN+rVV10": {"on_each_member's_sign": {"agree": 4, "disagree": 0}, "on_each_pair's_order": {"agree": 5, "disagree": 0, "too_close_to_tell": 1}, "mean_difference": 3.14, "mean_absolute_difference_as_percent_of_the_mean_size": 22.2, "mean_absolute_difference_in_changes_between_members_as_percent_of_their_mean_size": 34.1}, "LDA against r²SCAN+rVV10": {"on_each_member's_sign": {"agree": 4, "disagree": 0}, "on_each_pair's_order": {"agree": 5, "disagree": 0, "too_close_to_tell": 1}, "mean_difference": 3.5, "mean_absolute_difference_as_percent_of_the_mean_size": 24.7, "mean_absolute_difference_in_changes_between_members_as_percent_of_their_mean_size": 21.1}, "HSE06 against r²SCAN+rVV10": {"on_each_member's_sign": {"agree": 4, "disagree": 0}, "on_each_pair's_order": {"agree": 5, "disagree": 0, "too_close_to_tell": 1}, "mean_difference": 0.07, "mean_absolute_difference_as_percent_of_the_mean_size": 2.2, "mean_absolute_difference_in_changes_between_members_as_percent_of_their_mean_size": 21.7}}}, {"quantity": "the wurtzite phase's thickness coupling kt², in %", "methods_and_checks": ["DFT, for one domain at 0 K, from structures that the learned potential PET-MAD proposed. Each functional has its own relaxations. Against measurements, the coupling of stress-free cells in r²SCAN+rVV10 had errors of −4 to +94% (7 values) in AlN and its alloys."], "members": [{"member": "n = 0 (Al32Sc16N48)", "r²SCAN+rVV10": 21.0, "r²SCAN": 19.3, "PBEsol": 24.0, "LDA": 26.4, "HSE06": 21.4}, {"member": "n = 1 (Al29Sc16Be3N47)", "r²SCAN+rVV10": 22.2, "r²SCAN": 19.9, "PBEsol": 25.3, "LDA": 26.9, "HSE06": 21.7}, {"member": "n = 2 (Al26Sc16Be6N46)", "r²SCAN+rVV10": 24.5, "r²SCAN": 23.8, "PBEsol": 28.5, "LDA": 29.7, "HSE06": 25.7}, {"member": "n = 3 (Al23Sc16Be9N45)", "r²SCAN+rVV10": 23.5, "r²SCAN": 22.7, "PBEsol": 27.3, "LDA": 28.4, "HSE06": 24.0}], "agreement": {"margin": 0.15, "all methods": {"on_each_member's_sign": {"agree": 4, "disagree": 0}, "on_each_pair's_order": {"agree": 6, "disagree": 0}}, "r²SCAN against r²SCAN+rVV10": {"on_each_member's_sign": {"agree": 4, "disagree": 0}, "on_each_pair's_order": {"agree": 6, "disagree": 0}, "mean_difference": -1.38, "mean_absolute_difference_as_percent_of_the_mean_size": 6.0, "mean_absolute_difference_in_changes_between_members_as_percent_of_their_mean_size": 48.3}, "PBEsol against r²SCAN+rVV10": {"on_each_member's_sign": {"agree": 4, "disagree": 0}, "on_each_pair's_order": {"agree": 6, "disagree": 0}, "mean_difference": 3.48, "mean_absolute_difference_as_percent_of_the_mean_size": 15.2, "mean_absolute_difference_in_changes_between_members_as_percent_of_their_mean_size": 31.4}, "LDA against r²SCAN+rVV10": {"on_each_member's_sign": {"agree": 4, "disagree": 0}, "on_each_pair's_order": {"agree": 6, "disagree": 0}, "mean_difference": 5.05, "mean_absolute_difference_as_percent_of_the_mean_size": 22.1, "mean_absolute_difference_in_changes_between_members_as_percent_of_their_mean_size": 20.3}, "HSE06 against r²SCAN+rVV10": {"on_each_member's_sign": {"agree": 4, "disagree": 0}, "on_each_pair's_order": {"agree": 6, "disagree": 0}, "mean_difference": 0.4, "mean_absolute_difference_as_percent_of_the_mean_size": 2.9, "mean_absolute_difference_in_changes_between_members_as_percent_of_their_mean_size": 44.1}}}, {"quantity": "the wurtzite phase's C33, in GPa", "methods_and_checks": ["DFT, for one domain at 0 K, from structures that the learned potential PET-MAD proposed. Each functional has its own relaxations. Against measurements, the stiffness of stress-free cells in r²SCAN+rVV10 had errors of −16 to +14% (19 values) in AlN and its alloys."], "members": [{"member": "n = 0 (Al32Sc16N48)", "r²SCAN+rVV10": 209.0, "r²SCAN": 213.0, "PBEsol": 185.0, "LDA": 187.0, "HSE06": 208.0}, {"member": "n = 1 (Al29Sc16Be3N47)", "r²SCAN+rVV10": 196.0, "r²SCAN": 204.0, "PBEsol": 175.0, "LDA": 180.0, "HSE06": 201.0}, {"member": "n = 2 (Al26Sc16Be6N46)", "r²SCAN+rVV10": 178.0, "r²SCAN": 178.0, "PBEsol": 155.0, "LDA": 161.0, "HSE06": 174.0}, {"member": "n = 3 (Al23Sc16Be9N45)", "r²SCAN+rVV10": 172.0, "r²SCAN": 173.0, "PBEsol": 150.0, "LDA": 154.0, "HSE06": 171.0}], "agreement": {"margin": 1.5, "all methods": {"on_each_member's_sign": {"agree": 4, "disagree": 0}, "on_each_pair's_order": {"agree": 6, "disagree": 0}}, "r²SCAN against r²SCAN+rVV10": {"on_each_member's_sign": {"agree": 4, "disagree": 0}, "on_each_pair's_order": {"agree": 6, "disagree": 0}, "mean_difference": 3.25, "mean_absolute_difference_as_percent_of_the_mean_size": 1.7, "mean_absolute_difference_in_changes_between_members_as_percent_of_their_mean_size": 20.9}, "PBEsol against r²SCAN+rVV10": {"on_each_member's_sign": {"agree": 4, "disagree": 0}, "on_each_pair's_order": {"agree": 6, "disagree": 0}, "mean_difference": -22.5, "mean_absolute_difference_as_percent_of_the_mean_size": 11.9, "mean_absolute_difference_in_changes_between_members_as_percent_of_their_mean_size": 7.8}, "LDA against r²SCAN+rVV10": {"on_each_member's_sign": {"agree": 4, "disagree": 0}, "on_each_pair's_order": {"agree": 6, "disagree": 0}, "mean_difference": -18.2, "mean_absolute_difference_as_percent_of_the_mean_size": 9.7, "mean_absolute_difference_in_changes_between_members_as_percent_of_their_mean_size": 14.7}, "HSE06 against r²SCAN+rVV10": {"on_each_member's_sign": {"agree": 4, "disagree": 0}, "on_each_pair's_order": {"agree": 6, "disagree": 0}, "mean_difference": -0.25, "mean_absolute_difference_as_percent_of_the_mean_size": 1.5, "mean_absolute_difference_in_changes_between_members_as_percent_of_their_mean_size": 20.9}}}]}